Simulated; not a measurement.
{"material": "amorphous Ba₀.₈Zr₀.₂O₁.₂ on InGaAs₂", "family": "amorphous insulators on silicon, germanium and other cubic channels", "design": {"channel": "InGaAs2", "host": "Ba", "guest": "Zr", "share": 0.2, "nitrogen": 0}, "what": "one periodic stack of amorphous Ba₀.₈Zr₀.₂O₁.₂ and InGaAs₂(001), with two interfaces", "formula": "Ba44Ga24In24Zr11As40O78", "method": "A stack is periodic, with two abrupt interfaces on InGaAs₂(001), and has no native oxide, interlayer, hydrogen or fixed charge. Both of the channel's faces end in Ga and In. The insulator has just enough extra anions to take the electrons of the faces' cut bonds. The channel is an unstrained, ordered cell of eight atoms, and not a random alloy. The insulator was melted and quenched between the faces by the learned potential PET-MAD, with every mass set to 25 u, under restraints that keep the channel whole, its back bonds free of anions, the anions apart and the film unpolarised. Then r²SCAN relaxed it for up to about eight steps at one k-point, with the channel's inner planes held, and lined up the two sides by the potentials at their atoms. The insulator's edges are medians over 6 cells of the glass alone, which PET-MAD quenched and r²SCAN relaxed. They are from PBE0 with 1/ε∞ of exact exchange, in one snapshot of PET-MAD's zero-point and 300 K vibrations. The channel's edges are HSE06's at r²SCAN's lattice, with the valence edge raised as spin–orbit coupling raises r²SCAN's. The code is our DFT code, but for the channel's lattice and spin–orbit shift and the glass's ε∞, which are VASP's.", "check_against_measurements": {"summary": "This method failed its check, against internal photoemission from one group on 12 channels and photoemission from seven groups on silicon. Between channels, a change in the insulator's conduction edge over the channel's valence edge was 0.68 eV off (root mean square), where 0.5 was allowed and predicting no change gives 0.70. A change of insulator was 0.69 eV off for electrons, against 0.64, and 0.87 for holes, against 0.92. Without silica, both were about twice as far off as predicting no change. Against internal photoemission, the conduction edges of insulators other than silica lay 0.5 eV too low on silicon, on average, and 0.5 eV too high on germanium. Barriers for holes were 0.7 eV too high on average, and Al₂O₃'s and HfO₂'s on silicon 0.9 to 2.3 eV too high. Nine of the alloy channels weren't compared, SiGe among them. The channel's gap, which the barrier for electrons subtracts, is unchecked, as are the density, the permittivity and the bonds.", "properties": {}}, "caveats": ["The potential feels no long-range field, and it sets where the ions near the interface end up, and so the interface's dipole. Melting eight pairs again in r²SCAN moved their mean barriers by up to 0.7 eV, and the standard errors leave that out.", "A stack has a gap if r²SCAN gives it over 0.3 eV at its one k-point. The others are averaged in, and the mean is unsound if they are the majority.", "By our own rule, a cell is partly crystallised if its cations' strongest Bragg peak is over half a perfect crystal's. Glassy ones have 0.15 to 0.4 of it, and some lie between.", "The hybrid's gaps of these glasses can miss those of real films by about 2 eV either way. Silica's is 9.9 eV against a measured 8.9 (Afanas'ev and Stesmans, 2000)."], "this_stack": {"electron_barrier_ev": 2.081, "hole_barrier_ev": 1.605, "r2scan_gap_at_one_k_point_ev": 1.477}, "mean_of_all_stacks": {"electron_barrier_ev": 1.946, "hole_barrier_ev": 1.739, "percent_with_a_gap": 100.0}, "partly_crystallised": false, "strongest_bragg_peak_of_the_cations": 0.213, "mean_atom_of_the_channel_faces": {"bonds_to_insulator_anions": 2.0, "bonds_to_insulator_cations": 0.0, "bonds_along_the_face": 0.0, "share_with_under_four_bonds": 0.062}, "largest_force_left_ev_angstrom": 0.151, "quench_ps": 13.8, "structure_from_learned_potential": {"lattice_angstrom": [[11.782, 0.0, 0.0], [0.0, 11.782, 0.0], [0.0, 0.0, 38.729]], "sites_fractional": [["Ga", 0.0453, 0.0405, 0.3851], ["In", 0.2664, 0.2645, 0.3757], ["Ga", 0.019, 0.543, 0.3849], ["In", 0.2538, 0.7545, 0.3778], ["Ga", 0.5223, 0.021, 0.3621], ["In", 0.7252, 0.2108, 0.3828], ["Ga", 0.4881, 0.4731, 0.378], ["In", 0.6975, 0.6954, 0.3867], ["As", 0.1101, 0.3879, 0.346], ["As", 0.38, 0.1304, 0.3354], ["As", 0.1149, 0.8836, 0.3441], ["As", 0.3847, 0.6191, 0.3423], ["As", 0.6193, 0.36, 0.342], ["As", 0.8939, 0.127, 0.3469], ["As", 0.6167, 0.8548, 0.3423], ["As", 0.8767, 0.6336, 0.346], ["Ga", 0.9992, 0.2557, 0.3061], ["In", 0.2434, 0.9929, 0.3021], ["Ga", 0.9969, 0.7541, 0.3059], ["In", 0.2472, 0.4999, 0.3044], ["Ga", 0.505, 0.2543, 0.3012], ["In", 0.7576, 1.0, 0.3059], ["Ga", 0.4946, 0.7432, 0.303], ["In", 0.7524, 0.4988, 0.3057], ["As", 0.1151, 0.125, 0.2662], ["As", 0.385, 0.375, 0.2662], ["As", 0.1151, 0.625, 0.2662], ["As", 0.385, 0.875, 0.2662], ["As", 0.6151, 0.125, 0.2662], ["As", 0.885, 0.375, 0.2662], ["As", 0.6151, 0.625, 0.2662], ["As", 0.885, 0.875, 0.2662], ["Ga", 0.0, 0.0, 0.2281], ["In", 0.25, 0.25, 0.2281], ["Ga", 0.0, 0.5, 0.2281], ["In", 0.25, 0.75, 0.2281], ["Ga", 0.5, 0.0, 0.2281], ["In", 0.75, 0.25, 0.2281], ["Ga", 0.5, 0.5, 0.2281], ["In", 0.75, 0.75, 0.2281], ["As", 0.1151, 0.375, 0.1901], ["As", 0.385, 0.125, 0.1901], ["As", 0.1151, 0.875, 0.1901], ["As", 0.385, 0.625, 0.1901], ["As", 0.6151, 0.375, 0.1901], ["As", 0.885, 0.125, 0.1901], ["As", 0.6151, 0.875, 0.1901], ["As", 0.885, 0.625, 0.1901], ["Ga", 0.0, 0.25, 0.1521], ["In", 0.25, 0.0, 0.1521], ["Ga", 0.0, 0.75, 0.1521], ["In", 0.25, 0.5, 0.1521], ["Ga", 0.5, 0.25, 0.1521], ["In", 0.75, 0.0, 0.1521], ["Ga", 0.5, 0.75, 0.1521], ["In", 0.75, 0.5, 0.1521], ["As", 0.1151, 0.125, 0.1141], ["As", 0.385, 0.375, 0.1141], ["As", 0.1151, 0.625, 0.1141], ["As", 0.385, 0.875, 0.1141], ["As", 0.6151, 0.125, 0.1141], ["As", 0.885, 0.375, 0.1141], ["As", 0.6151, 0.625, 0.1141], ["As", 0.885, 0.875, 0.1141], ["Ga", 0.9976, 0.0004, 0.0759], ["In", 0.2457, 0.2519, 0.0758], ["Ga", 0.0005, 0.5016, 0.0762], ["In", 0.2521, 0.7473, 0.0743], ["Ga", 0.4988, 0.0012, 0.0763], ["In", 0.7511, 0.2507, 0.0756], ["Ga", 0.4991, 0.5028, 0.076], ["In", 0.7462, 0.7568, 0.0747], ["As", 0.1136, 0.3775, 0.037], ["As", 0.379, 0.1232, 0.0383], ["As", 0.1166, 0.882, 0.0377], ["As", 0.3885, 0.6204, 0.035], ["As", 0.6168, 0.3822, 0.0386], ["As", 0.8807, 0.1224, 0.0353], ["As", 0.6142, 0.889, 0.0345], ["As", 0.8882, 0.6313, 0.0381], ["Ga", 0.9807, 0.2669, 0.0005], ["In", 0.2661, 0.984, 0.998], ["Ga", 0.0268, 0.7358, 0.0016], ["In", 0.254, 0.4896, 0.9964], ["Ga", 0.4906, 0.259, 0.0045], ["In", 0.711, 0.0529, 0.9953], ["Ga", 0.4851, 0.7689, 0.9994], ["In", 0.7616, 0.4979, 0.0013], ["O", 0.1082, 0.0078, 0.7668], ["O", 0.8768, 0.8779, 0.7034], ["O", 0.252, 0.8218, 0.7095], ["O", 0.3704, 0.0933, 0.5988], ["O", 0.8585, 0.4055, 0.5723], ["O", 0.686, 0.1709, 0.5192], ["Ba", 0.9911, 0.925, 0.5947], ["O", 0.8659, 0.3608, 0.9855], ["O", 0.7646, 0.0255, 0.9445], ["O", 0.3962, 0.3545, 0.9806], ["Ba", 0.7101, 0.007, 0.672], ["O", 0.1659, 0.5128, 0.5607], ["O", 0.2061, 0.5194, 0.8335], ["O", 0.3939, 0.3673, 0.4015], ["Ba", 0.3479, 0.6875, 0.8231], ["Ba", 0.0616, 0.3086, 0.446], ["Ba", 0.254, 0.7357, 0.5504], ["Zr", 0.1009, 0.1928, 0.771], ["Ba", 0.5072, 0.2606, 0.8627], ["O", 0.431, 0.0465, 0.4707], ["O", 0.9388, 0.0113, 0.8801], ["O", 0.5799, 0.1635, 0.9764], ["Ba", 0.5308, 0.2812, 0.6139], ["O", 0.2963, 0.578, 0.6801], ["O", 0.0495, 0.4639, 0.889], ["Ba", 0.4506, 0.1162, 0.5359], ["O", 0.6741, 0.8895, 0.8915], ["Ba", 0.9963, 0.0138, 0.9472], ["O", 0.5609, 0.6706, 0.8192], ["O", 0.9507, 0.5018, 0.4251], ["O", 0.0754, 0.1351, 0.4825], ["O", 0.4484, 0.0474, 0.8775], ["Ba", 0.0679, 0.9902, 0.7023], ["Zr", 0.7386, 0.3344, 0.5402], ["O", 0.2938, 0.2739, 0.5353], ["O", 0.3675, 0.8517, 0.9801], ["O", 0.7625, 0.965, 0.608], ["Zr", 0.8842, 0.7163, 0.7192], ["O", 0.6889, 0.6994, 0.5918], ["O", 0.9811, 0.7868, 0.9589], ["O", 0.987, 0.4369, 0.6487], ["Ba", 0.7113, 0.3006, 0.9383], ["Ba", 0.9036, 0.2559, 0.6236], ["Zr", 0.7722, 0.0314, 0.882], ["O", 0.5738, 0.3808, 0.8117], ["Ba", 0.748, 0.258, 0.7944], ["O", 0.5363, 0.4618, 0.7135], ["O", 0.2895, 0.3152, 0.6374], ["Ba", 0.9636, 0.7659, 0.4399], ["Ba", 0.6737, 0.5246, 0.8534], ["O", 0.8959, 0.3115, 0.5037], ["O", 0.2285, 0.4692, 0.9424], ["Zr", 0.7386, 0.0602, 0.5629], ["O", 0.2882, 0.3236, 0.8776], ["Ba", 0.5708, 0.5846, 0.5439], ["Ba", 0.3173, 0.9776, 0.7547], ["O", 0.5943, 0.0838, 0.3985], ["O", 0.8501, 0.6903, 0.7676], ["O", 0.7367, 0.753, 0.4344], ["O", 0.3522, 0.9046, 0.8124], ["Ba", 0.4723, 0.5345, 0.9386], ["Ba", 0.5088, 0.9686, 0.9326], ["Ba", 0.7502, 0.4727, 0.4471], ["Ba", 0.5268, 0.8832, 0.4431], ["Ba", 0.2691, 0.055, 0.8473], ["Ba", 0.3572, 0.3505, 0.6993], ["O", 0.0546, 0.1928, 0.7215], ["O", 0.1365, 0.7698, 0.4852], ["Ba", 0.5705, 0.8843, 0.8334], ["O", 0.1581, 0.143, 0.4007], ["O", 0.4487, 0.7714, 0.5832], ["O", 0.977, 0.1709, 0.8066], ["O", 0.2442, 0.0551, 0.6657], ["O", 0.2819, 0.6059, 0.7612], ["Ba", 0.6495, 0.5468, 0.7649], ["O", 0.8933, 0.0373, 0.5436], ["O", 0.3396, 0.8125, 0.4208], ["O", 0.3726, 0.558, 0.5134], ["O", 0.3123, 0.6259, 0.8923], ["O", 0.7668, 0.6345, 0.6929], ["Ba", 0.9431, 0.9595, 0.8096], ["Ba", 0.9609, 0.3843, 0.7121], ["Ba", 0.2208, 0.7551, 0.9384], ["O", 0.0459, 0.2278, 0.9595], ["O", 0.1548, 0.795, 0.6027], ["O", 0.7295, 0.2593, 0.4328], ["Ba", 0.0654, 0.2077, 0.5398], ["O", 0.5551, 0.7333, 0.9591], ["Ba", 0.9976, 0.5011, 0.9496], ["O", 0.6017, 0.9576, 0.5561], ["Zr", 0.5992, 0.8388, 0.597], ["O", 0.5754, 0.4111, 0.9007], ["O", 0.8467, 0.4214, 0.8242], ["Ba", 0.8173, 0.5536, 0.6258], ["O", 0.1267, 0.6466, 0.4002], ["O", 0.7528, 0.3677, 0.7373], ["O", 0.7798, 0.2226, 0.6758], ["O", 0.7572, 0.5437, 0.95], ["O", 0.7334, 0.4852, 0.5114], ["O", 0.1554, 0.4418, 0.4881], ["Ba", 0.2588, 0.6286, 0.4566], ["Zr", 0.6593, 0.3381, 0.6932], ["Ba", 0.759, 0.765, 0.9423], ["O", 0.7256, 0.2093, 0.5864], ["Ba", 0.2549, 0.241, 0.9414], ["O", 0.5589, 0.8601, 0.6469], ["Ba", 0.0113, 0.5359, 0.8001], ["O", 0.6523, 0.4348, 0.6487], ["O", 0.2205, 0.0099, 0.9469], ["Ba", 0.953, 0.2846, 0.8629], ["Ba", 0.9617, 0.5088, 0.5238], ["O", 0.0436, 0.6408, 0.7161], ["O", 0.5913, 0.5587, 0.4031], ["Zr", 0.2645, 0.4358, 0.5266], ["O", 0.2681, 0.1819, 0.7869], ["Ba", 0.3268, 0.8641, 0.6413], ["Ba", 0.5119, 0.2228, 0.4471], ["Zr", 0.2441, 0.1543, 0.6255], ["Ba", 0.855, 0.1138, 0.477], ["O", 0.1374, 0.6343, 0.9871], ["Ba", 0.5527, 0.621, 0.671], ["O", 0.582, 0.3783, 0.5572], ["O", 0.0882, 0.1255, 0.6044], ["Zr", 0.2181, 0.6607, 0.7179], ["O", 0.5301, 0.233, 0.6851], ["O", 0.7464, 0.2006, 0.882], ["O", 0.1072, 0.3691, 0.7696], ["O", 0.7461, 0.0167, 0.8305], ["Ba", 0.3159, 0.3972, 0.7939], ["Zr", 0.218, 0.4798, 0.8838], ["Ba", 0.1689, 0.5086, 0.628], ["Ba", 0.201, 0.9838, 0.4588], ["O", 0.9963, 0.9675, 0.4231]]}, "structure_after_r2scan": {"lattice_angstrom": [[11.782, 0.0, 0.0], [0.0, 11.782, 0.0], [0.0, 0.0, 38.729]], "sites_fractional": [["Ga", 0.0438, 0.0341, 0.3856], ["In", 0.2649, 0.2618, 0.3785], ["Ga", 0.0143, 0.5325, 0.3851], ["In", 0.2496, 0.7438, 0.38], ["Ga", 0.5248, 0.0214, 0.3642], ["In", 0.7306, 0.208, 0.3847], ["Ga", 0.4866, 0.4698, 0.3789], ["In", 0.6986, 0.6931, 0.3876], ["As", 0.1101, 0.3824, 0.3461], ["As", 0.3811, 0.1306, 0.3372], ["As", 0.1171, 0.879, 0.3448], ["As", 0.3847, 0.6164, 0.3428], ["As", 0.6201, 0.3563, 0.3435], ["As", 0.8945, 0.1241, 0.3466], ["As", 0.6147, 0.8533, 0.3433], ["As", 0.8763, 0.632, 0.3462], ["Ga", 0.999, 0.2533, 0.306], ["In", 0.2448, 0.9932, 0.3032], ["Ga", 0.9971, 0.7532, 0.3062], ["In", 0.246, 0.4981, 0.3049], ["Ga", 0.5046, 0.2534, 0.302], ["In", 0.7555, 0.9979, 0.3066], ["Ga", 0.4932, 0.7426, 0.3034], ["In", 0.7509, 0.4972, 0.3064], ["As", 0.1151, 0.125, 0.2662], ["As", 0.385, 0.375, 0.2662], ["As", 0.1151, 0.625, 0.2662], ["As", 0.385, 0.875, 0.2662], ["As", 0.6151, 0.125, 0.2662], ["As", 0.885, 0.375, 0.2662], ["As", 0.6151, 0.625, 0.2662], ["As", 0.885, 0.875, 0.2662], ["Ga", 0.0, 0.0, 0.2281], ["In", 0.25, 0.25, 0.2281], ["Ga", 0.0, 0.5, 0.2281], ["In", 0.25, 0.75, 0.2281], ["Ga", 0.5, 0.0, 0.2281], ["In", 0.75, 0.25, 0.2281], ["Ga", 0.5, 0.5, 0.2281], ["In", 0.75, 0.75, 0.2281], ["As", 0.1151, 0.375, 0.1901], ["As", 0.385, 0.125, 0.1901], ["As", 0.1151, 0.875, 0.1901], ["As", 0.385, 0.625, 0.1901], ["As", 0.6151, 0.375, 0.1901], ["As", 0.885, 0.125, 0.1901], ["As", 0.6151, 0.875, 0.1901], ["As", 0.885, 0.625, 0.1901], ["Ga", 0.0, 0.25, 0.1521], ["In", 0.25, 0.0, 0.1521], ["Ga", 0.0, 0.75, 0.1521], ["In", 0.25, 0.5, 0.1521], ["Ga", 0.5, 0.25, 0.1521], ["In", 0.75, 0.0, 0.1521], ["Ga", 0.5, 0.75, 0.1521], ["In", 0.75, 0.5, 0.1521], ["As", 0.1151, 0.125, 0.1141], ["As", 0.385, 0.375, 0.1141], ["As", 0.1151, 0.625, 0.1141], ["As", 0.385, 0.875, 0.1141], ["As", 0.6151, 0.125, 0.1141], ["As", 0.885, 0.375, 0.1141], ["As", 0.6151, 0.625, 0.1141], ["As", 0.885, 0.875, 0.1141], ["Ga", 0.9976, 0.0006, 0.0756], ["In", 0.2462, 0.2517, 0.0756], ["Ga", 0.0006, 0.5012, 0.0758], ["In", 0.2526, 0.7469, 0.0742], ["Ga", 0.4989, 0.0015, 0.0762], ["In", 0.7518, 0.2505, 0.0751], ["Ga", 0.4991, 0.503, 0.0757], ["In", 0.7462, 0.7569, 0.0747], ["As", 0.1146, 0.3777, 0.0369], ["As", 0.3813, 0.1242, 0.0387], ["As", 0.118, 0.8821, 0.0382], ["As", 0.3894, 0.6215, 0.0351], ["As", 0.6182, 0.3837, 0.0386], ["As", 0.882, 0.1221, 0.035], ["As", 0.6161, 0.8906, 0.0353], ["As", 0.8886, 0.632, 0.0386], ["Ga", 0.9814, 0.2684, 0.9998], ["In", 0.2694, 0.9836, 0.9986], ["Ga", 0.0273, 0.7361, 0.002], ["In", 0.2548, 0.4906, 0.996], ["Ga", 0.4926, 0.2602, 0.0042], ["In", 0.7112, 0.0516, 0.9947], ["Ga", 0.4887, 0.7713, 0.9997], ["In", 0.7633, 0.4997, 0.0007], ["O", 0.1096, 0.015, 0.7643], ["O", 0.8678, 0.864, 0.6994], ["O", 0.2199, 0.8259, 0.7074], ["O", 0.3527, 0.0671, 0.6023], ["O", 0.8046, 0.3876, 0.5786], ["O", 0.6718, 0.1267, 0.5195], ["Ba", 0.9652, 0.8892, 0.6029], ["O", 0.8676, 0.3638, 0.9858], ["O", 0.7632, 0.0205, 0.9444], ["O", 0.3968, 0.3555, 0.9809], ["Ba", 0.6852, 0.9723, 0.6722], ["O", 0.1327, 0.4781, 0.5635], ["O", 0.2238, 0.52, 0.8321], ["O", 0.392, 0.3667, 0.4031], ["Ba", 0.3531, 0.6958, 0.8214], ["Ba", 0.0343, 0.2862, 0.4481], ["Ba", 0.2322, 0.7072, 0.5516], ["Zr", 0.1004, 0.1977, 0.7692], ["Ba", 0.4992, 0.2632, 0.8638], ["O", 0.4277, 0.0369, 0.4707], ["O", 0.943, 0.9942, 0.8806], ["O", 0.5828, 0.1651, 0.9765], ["Ba", 0.5345, 0.2326, 0.6195], ["O", 0.2811, 0.5937, 0.6781], ["O", 0.0569, 0.4821, 0.8859], ["Ba", 0.4367, 0.1025, 0.5391], ["O", 0.6759, 0.8906, 0.8891], ["Ba", 0.9975, 0.0134, 0.9466], ["O", 0.5627, 0.6647, 0.8171], ["O", 0.9418, 0.4887, 0.4242], ["O", 0.0598, 0.1083, 0.4841], ["O", 0.4477, 0.0469, 0.875], ["Ba", 0.0513, 0.997, 0.7009], ["Zr", 0.7171, 0.2884, 0.5427], ["O", 0.2614, 0.2438, 0.5368], ["O", 0.3714, 0.8532, 0.9802], ["O", 0.735, 0.9206, 0.6086], ["Zr", 0.8817, 0.7167, 0.725], ["O", 0.6623, 0.6605, 0.5922], ["O", 0.9799, 0.7878, 0.9597], ["O", 0.9592, 0.4247, 0.6513], ["Ba", 0.719, 0.2972, 0.9374], ["Ba", 0.8851, 0.2363, 0.6272], ["Zr", 0.7799, 0.0272, 0.8799], ["O", 0.5792, 0.3743, 0.8144], ["Ba", 0.7543, 0.2446, 0.7997], ["O", 0.4996, 0.418, 0.7215], ["O", 0.2679, 0.2967, 0.6389], ["Ba", 0.9636, 0.7543, 0.4409], ["Ba", 0.678, 0.5216, 0.8534], ["O", 0.8826, 0.269, 0.5169], ["O", 0.2306, 0.474, 0.942], ["Zr", 0.7217, 0.0146, 0.5631], ["O", 0.2856, 0.3249, 0.8794], ["Ba", 0.5459, 0.5291, 0.5493], ["Ba", 0.3183, 0.981, 0.7459], ["O", 0.6, 0.0837, 0.4], ["O", 0.889, 0.7362, 0.7749], ["O", 0.7343, 0.7431, 0.4363], ["O", 0.3687, 0.9127, 0.8055], ["Ba", 0.4773, 0.536, 0.9388], ["Ba", 0.5121, 0.9679, 0.9298], ["Ba", 0.7395, 0.4689, 0.4473], ["Ba", 0.5214, 0.8679, 0.445], ["Ba", 0.2794, 0.0588, 0.8386], ["Ba", 0.3249, 0.2779, 0.7035], ["O", 0.0409, 0.2018, 0.7212], ["O", 0.137, 0.7575, 0.4847], ["Ba", 0.5793, 0.8836, 0.8292], ["O", 0.153, 0.1399, 0.4021], ["O", 0.4219, 0.7378, 0.5853], ["O", 0.9905, 0.1716, 0.8085], ["O", 0.2477, 0.069, 0.6747], ["O", 0.2813, 0.6217, 0.7598], ["Ba", 0.6343, 0.5207, 0.765], ["O", 0.8777, 0.9844, 0.5459], ["O", 0.3339, 0.7961, 0.4236], ["O", 0.3464, 0.5265, 0.5182], ["O", 0.3181, 0.6315, 0.8925], ["O", 0.759, 0.6126, 0.7112], ["Ba", 0.9511, 0.9479, 0.8068], ["Ba", 0.9424, 0.3963, 0.7163], ["Ba", 0.2229, 0.7566, 0.9388], ["O", 0.0435, 0.232, 0.958], ["O", 0.1328, 0.763, 0.605], ["O", 0.7503, 0.2494, 0.4352], ["Ba", 0.0522, 0.1557, 0.544], ["O", 0.5613, 0.7339, 0.9601], ["Ba", 0.9999, 0.5037, 0.948], ["O", 0.5773, 0.9218, 0.5572], ["Zr", 0.5752, 0.8015, 0.5979], ["O", 0.5789, 0.4079, 0.9019], ["O", 0.8535, 0.4213, 0.825], ["Ba", 0.7771, 0.527, 0.6329], ["O", 0.1216, 0.6355, 0.4012], ["O", 0.735, 0.3342, 0.7385], ["O", 0.7338, 0.1936, 0.671], ["O", 0.7606, 0.5441, 0.9495], ["O", 0.6991, 0.4316, 0.5106], ["O", 0.1301, 0.4215, 0.489], ["Ba", 0.2482, 0.6044, 0.4584], ["Zr", 0.6278, 0.2991, 0.6993], ["Ba", 0.7631, 0.7656, 0.9401], ["O", 0.7194, 0.1643, 0.5869], ["Ba", 0.2553, 0.2415, 0.941], ["O", 0.5346, 0.8231, 0.6481], ["Ba", 0.0213, 0.5413, 0.8041], ["O", 0.6104, 0.4053, 0.6563], ["O", 0.2198, 0.0127, 0.9486], ["Ba", 0.9671, 0.2877, 0.8629], ["Ba", 0.9293, 0.4724, 0.532], ["O", 0.031, 0.6267, 0.7184], ["O", 0.589, 0.5578, 0.4036], ["Zr", 0.2326, 0.4059, 0.5287], ["O", 0.2743, 0.1913, 0.7758], ["Ba", 0.3079, 0.8415, 0.6408], ["Ba", 0.525, 0.2083, 0.4527], ["Zr", 0.2293, 0.1358, 0.629], ["Ba", 0.8478, 0.0766, 0.4792], ["O", 0.1368, 0.6347, 0.9874], ["Ba", 0.5013, 0.5803, 0.6781], ["O", 0.5508, 0.3134, 0.5584], ["O", 0.0681, 0.0887, 0.615], ["Zr", 0.2014, 0.6644, 0.7176], ["O", 0.5093, 0.1784, 0.6976], ["O", 0.7628, 0.1976, 0.8813], ["O", 0.1057, 0.3748, 0.7698], ["O", 0.7559, 0.0177, 0.8285], ["Ba", 0.3247, 0.4091, 0.7857], ["Zr", 0.2259, 0.4857, 0.8828], ["Ba", 0.1472, 0.494, 0.6309], ["Ba", 0.2001, 0.9695, 0.4588], ["O", 0.9925, 0.9576, 0.4226]]}, "definitions": "The barrier for holes is the channel's valence edge less the insulator's, and that for electrons is the insulator's conduction edge less the channel's. By our own rule, the glass's valence edge passes over one filled level for every 20 anions, which in oxides usually puts it 0.2 to 0.7 eV under the highest, and with nitrogen can put it further. Its conduction edge passes over up to as many empty levels that are spread over fewer than ten atoms.", "run_times": ["r²SCAN and HSE06 on the channel's crystal in our DFT code (8 atoms): 279 s on 16 vCPUs (AMD EPYC).", "melt, quench and vibrations of the glass with PET-MAD, 6 runs (88 atoms): 732 to 1,873 s each on 4 vCPUs (AMD EPYC, Intel Xeon).", "r²SCAN relaxation of the glass in our DFT code, 6 runs (88 atoms): 224 to 3,549 s each on 16 vCPUs (AMD EPYC, Intel Xeon).", "levels of the glass in our DFT code, once with HSE06 and twice with dielectric-dependent PBE0, 6 runs (88 atoms): 292 to 3,812 s each on 16 vCPUs (AMD EPYC, Intel Xeon).", "melt and quench of the insulator on the channel with PET-MAD, 10 runs (221 atoms): 909 to 2,658 s each on 16 vCPUs (AMD EPYC).", "r²SCAN relaxation of the stack in our DFT code, 10 runs (221 atoms): 402 to 1,176 s each on 16 vCPUs (Intel Xeon)."]}